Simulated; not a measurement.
{"formula": "Au4Ga3Sn", "space_group": "Pmm2", "property": "relaxed structure and formation energy", "method": {"name": "r²SCAN", "program": "our DFT code", "known_error": "On alloys and other crystals with few anions or none in our tests, it missed measured formation enthalpies by 0.05 eV per atom and volumes by 1.5% on average. Its competing phases and elements may have used any of our builds. Put on one zero, their energies agreed within 0.13 meV per atom in nine of ten, but about one magnetic run in fifty ended in another state."}, "notes": ["The values with spin–orbit coupling rest on a further run, with no atom moved. All the others leave it out.", "The hull is built from a list of measured and predicted phases of these elements, in the same method. Most of those were relaxed by a learned potential and then loosely by DFT, which in a few left the potential's cell as it was.", "In our tests the cohesive energies of 22 transition metals missed by 0.4 eV per atom on average, and a compound carries its elements' errors in proportion.", "The states at the Fermi level are averaged over about 0.1 eV.", "A label such as Au1 counts that element's sites, in the structure's order.", "The formation energy is relative to fcc Au, α-Ga and grey Sn.", "Our list of phases has no other structure of this formula, so none was compared.", "r²SCAN puts grey tin, the reference for Sn, about 0.1 eV per atom too far below white tin, the metal (against the real difference in Mehl et al., arXiv:2010.07168). So a metal's formation energy can be about 0.1 eV too high for each Sn atom, as our fit to measured intermetallics also finds, with a wide scatter. That changes its energy above the hull only where elemental Sn is a competing phase."], "caution": "Some of these results are doubtful; see the notes after them.", "structure": {"cell": {"a": 3.563, "b": 4.031, "c": 10.577}, "sites": [["Au", "1a", 0, 0, 0], ["Au", "1b", 0, 0.5, 0.1999], ["Au", "1c", 0.5, 0, 0.4852], ["Au", "1d", 0.5, 0.5, 0.6767], ["Ga", "1a", 0, 0, 0.7276], ["Ga", "1b", 0, 0.5, 0.4454], ["Ga", "1c", 0.5, 0, 0.2398], ["Sn", "1d", 0.5, 0.5, 0.9343]], "relaxed_in": "r²SCAN", "before_relaxation": {"source": "a guess, made by putting other elements into another crystal's structure, and relaxing or resizing it with learned potentials", "space_group": "Pmm2", "cell": {"a": 3.326, "b": 4.098, "c": 11.209}, "sites": [["Au", "1a", 0, 0, 0], ["Au", "1b", 0, 0.5, 0.1804], ["Au", "1c", 0.5, 0, 0.4597], ["Au", "1d", 0.5, 0.5, 0.6611], ["Ga", "1a", 0, 0, 0.6633], ["Ga", "1b", 0, 0.5, 0.412], ["Ga", "1c", 0.5, 0, 0.2182], ["Sn", "1d", 0.5, 0.5, 0.9033]]}}, "values": {"formation_energy_eV_per_atom": -0.119, "energy_above_hull_meV_per_atom": 78, "cohesive_energy_eV_per_atom": 3.3, "band_gap_eV": 0.0, "states_at_fermi_level_per_eV_per_atom": 0.28, "unenhanced_sommerfeld_coefficient_mJ_per_K2_per_mol_of_atoms": 0.66, "density_g_per_cm3": 12.19, "volume_Å3_per_atom": 18.99, "magnetic_order": "none", "formation_energy_with_spin_orbit_eV_per_atom": -0.126, "band_gap_with_spin_orbit_eV": 0.0, "states_at_fermi_level_with_spin_orbit_per_eV_per_atom": 0.28, "dimensions_of_bonding": 3, "is_polar": true, "nearest_neighbours_Å": {"Au–Ga": 2.6, "Au–Sn": 2.73}, "neighbours": {"Au1": "4 Sn at 2.78 Å, 3 Ga (1 at 2.88 and 2 at 3.10 Å) and 2 Au at 2.92 Å", "Au2": "5 Ga (1 at 2.60 and 4 at 2.72 Å), 2 Au at 2.92 Å and 2 Sn at 3.33 Å", "Au3": "7 Ga (1 at 2.60, 4 at 2.72 and 2 at 3.12 Å) and 2 Au at 2.86 Å", "Au4": "1 Sn at 2.73 Å, 6 Ga (4 at 2.74 and 2 at 3.03 Å) and 2 Au at 2.86 Å", "Ga1": "7 Au (4 at 2.74, 1 at 2.88 and 2 at 3.12 Å) and 4 Sn at 3.47 Å", "Ga2": "7 Au (1 at 2.60, 4 at 2.72 and 2 at 3.03 Å)", "Ga3": "7 Au (1 at 2.60, 4 at 2.72 and 2 at 3.10 Å)", "Sn": "7 Au (1 at 2.73, 4 at 2.78 and 2 at 3.33 Å) and 4 Ga at 3.47 Å"}, "shortest_distances_of_other_pairs_Å": {"Ga–Ga": 3.46, "Sn–Sn": 3.56}, "lowest_mixture_of_other_formulas": [{"formula": "AuGa", "space_group": "Pnma", "share_of_atoms": 0.75, "formation_energy_eV_per_atom": -0.219, "structure_is_from": "the Materials Project"}, {"formula": "AuSn", "space_group": "P6_3/mmc", "share_of_atoms": 0.25, "formation_energy_eV_per_atom": -0.13, "structure_is_from": "the Materials Project"}], "energy_above_that_mixture_meV_per_atom": 78}, "repeats": [{"of": "relaxation and ground state", "report": ["VASP relaxed Au₄Ga₃Sn again in r²SCAN, from our DFT code's structure but with its own starting spins, with VASP's own PAW files and energies of the elements. Our DFT code's values are in brackets.", "It has space group Pmm2, with a = 3.503 Å (3.563 Å), b = 4.124 Å (4.031 Å), c = 10.483 Å (10.577 Å), and no atom shifted by more than 0.025 Å within the cell.", "Formation energy: −0.119 eV per atom (−0.119).", "Volume: 18.93 Å³ per atom (18.99).", "Gap: 0.00 eV (0.00)."], "run_times": {"this_calculation": ["The learned potential PET-OMat, finite-difference Hessian to precondition DFT's relaxation, 2 runs (8 atoms): 11 to 12 s each on 4 vCPUs (AMD EPYC)."]}}], "notes_on_the_results": {"notes": ["DFT reaches this structure both by itself and after a learned potential has taken the relaxation's first steps. No distortion of lower symmetry was looked for, except any that an order of spins or orbitals brings, so the crystal may be unstable against one.", "The crystal's relaxation moved far from the starting structure.", "No lower state came from starting with parallel spins."]}, "run_times": {"relaxation_and_ground_state": ["The learned potential PET-MAD, first guess at the structure, which DFT may not use (8 atoms): 11 s on 4 vCPUs (AMD EPYC).", "Our DFT code, r²SCAN single point, 10 runs (8 atoms): from 12 s (196 k-points, light settings) to 33 s (576 k-points) on 4 vCPUs (AMD EPYC), summing to 3.5 min.", "Our DFT code, r²SCAN relaxation, 5 runs (8 atoms): from 13 s (270 k-points, 5 steps) to 47 s (540 k-points, 17 steps) on 16 vCPUs (AMD EPYC), summing to 2.5 min.", "Our DFT code, r²SCAN relaxation (8 atoms, 100 k-points, 5 steps): 17 s on 4 vCPUs (AMD EPYC).", "Our DFT code, r²SCAN single point with band energies (8 atoms, 288 k-points, bands at 270 k-points): 16 s on 16 vCPUs (AMD EPYC).", "Our DFT code, r²SCAN single point with density of states (8 atoms, 120 k-points, 960-point k-mesh for the density of states): 36 s on 4 vCPUs (AMD EPYC).", "Our DFT code, r²SCAN+SOC single point with density of states (8 atoms, 120 k-points, 960-point k-mesh for the density of states): 37 s on 16 vCPUs (AMD EPYC).", "Together these used 72 vCPU-minutes."]}}